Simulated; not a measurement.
{"formula": "CuSbS3", "space_group": "R-3", "property": "self-trapping of a carrier as a small polaron", "of": {"carrier": "electron"}, "method": {"name": "r²SCAN+rVV10 supercell at one k-point, searched from several distortions in PBEsol, with the carrier's self-interaction avoided by taking its energy from an orbital of the distorted, neutral cell and its forces from a run with a twentieth of it, and corrected for the cell's size", "program": "VASP 6.6.1, with our DFT code for the permittivities, and pydefect 0.10.1 for the correction", "known_error": "In 34 cases in oxides and halides, of which only three were free holes, it agreed with measurement on whether a carrier traps itself."}, "notes": ["The values leave out spin–orbit coupling.", "The remaining notes are on the crystal's structure and ground state.", "r²SCAN+rVV10 puts Cu's and Ag's filled d levels too high, so such a compound's gap is typically 0.6 to 1.1 eV too narrow, and can close."], "caution": "Some of these results are doubtful; see the notes after them.", "values": {"trapping_energy_eV": null}, "structure": {"cell": {"a": 6.282, "c": 18.16}, "sites": [["Cu", "6c", 0, 0, 0.0752], ["Sb", "6c", 0, 0, 0.3345], ["S", "18f", 0.0033, 0.3522, 0.9168]], "relaxed_in": "r²SCAN+rVV10", "starting_structure": "a calculated one from the Alexandria database"}, "ground_state": {"method": "r²SCAN+rVV10", "program": "our DFT code", "energy_above_hull_meV_per_atom": 38, "magnetic_order": "none"}, "notes_on_the_results": {"notes": ["The supercell has 60 atoms, and its images lie 11.3 Å apart. In that cell, at one mean-value k-point, away from Γ, VASP relaxed three starting distortions with PBEsol. In r²SCAN+rVV10, at that k-point, the undistorted cell's lowest empty orbital is 62% on S and 34% on Sb, counting only what lies within spheres about the atoms, which would miss much of it if it is s-like. The electron's level is the energy of the lowest empty orbital of the distorted, neutral cell.", "Self-trapping energy: not settled, since from one starting structure its level reached the other band edge, which a semilocal gap puts too near, and the method can't follow it there."]}, "run_times": {"this_property": ["Our DFT code, r²SCAN single point, 2 runs (10 atoms): 8 s (4×4×4 k-mesh) and 12 s (200 k-points) on 4 vCPUs (AMD EPYC).", "Our DFT code, r²SCAN single point with band energies (10 atoms, 100 k-points, bands at 112 k-points): 9 s on 16 vCPUs (AMD EPYC).", "Our DFT code, r²SCAN single point with band energies (10 atoms, 100 k-points, bands at 13 k-points): 15 s on 4 vCPUs (AMD EPYC).", "Our DFT code, r²SCAN DFPT permittivity and Born charges with their ground state (10 atoms, 50 k-points): 2.4 min on 16 vCPUs (AMD EPYC).", "Our DFT code, r²SCAN DFPT Γ-point phonons with their ground state (10 atoms, 50 k-points): 8.3 min on 16 vCPUs (AMD EPYC)."]}}